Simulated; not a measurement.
{"what": "Modifying a surface, as before an etch: added H, on bare Si(111), with adatoms and rest atoms (2×2)", "coverage": "16 H atoms in the cell, which is 10.4 per nm², or 4/3 for each (1×1) cell of the unreconstructed face", "series": "The coverage changes, through 2, 4, 6, 8, 12, 16, 18 and 24 in the cell.", "method": "Plane-wave PAW DFT in our DFT code, with a smooth cutoff centred on 570 eV, a Γ-centred 3×3 mesh, a dipole correction, and Gaussian smearing of 0.02 eV, extrapolated to zero. Slabs and gases were relaxed in r²SCAN+rVV10. RPBE, rev-vdW-DF2 and HSE06 are single points on the r²SCAN+rVV10 structures and lattice, and of those only rev-vdW-DF2 has dispersion. The cell keeps the untreated lattice, so a modified layer can be strained. Energies have no zero-point, thermal or spin–orbit terms, and none is a barrier. Each slab's energy had a search for lower electronic states, spin-polarised ones included (a lighter one in HSE06). Each gas is the lowest of a few shapes, in each functional's own lowest spin, which needn't be the measured ground state.", "starting_surface": "H₁₂Si₇₅, over 153.5 Å². The slab was cut from the bulk crystal, with 3 bilayers, adatoms on T4 sites and an H-capped back. The lowest bilayer and its H are held. The (2×2) pattern is a model of the real face's larger 7×7 reconstruction.", "search": "Basin hopping with short anneals, on the learned potentials PET-MAD-XS and PET-MAD-S (1.6), which have no spin, tried 10,363 structures, with the added atoms on the surface, in its bonds and beneath it. From the lowest, 400 more were tried on another learned potential. The lowest structures with other added elements were also tried here, first on a learned potential. The structure shown was missed by this coverage's own search, and made from the lowest with another element in the added one's place. The surface's own atoms could move, but none was added or lost. A structure didn't count if a molecule had come off (but for a hydride that hydrogen bonds hold), if two like added atoms had bonded, if one lay among the held atoms, or if it stood over 6 Å above the starting top. DFT calculated 21 of them and relaxed 12, with PET-MAD-S choosing the optimiser's steps. The lowest in this cell needn't be the real surface's form, nor one that it can reach.", "known_errors": "This kind's check against measurements passed for structures, and missed for energies and levels. In r²SCAN+rVV10, 25 bond lengths of adatoms on metals, Si and Ge were off by a mean 1.3% (0.03 Å), and the commonest site was right in all 30 layers, though for I on Ni(100) the lowest structure was a rebuilt one, and not the measured overlayer. It overbound H, O, Cl and I on metals by a mean 12% of the bond to the free atom (0.41 eV in 14 cases, against a mark of 8%), and by 28% in the four with a halogen. On those 14, rev-vdW-DF2 erred by 12% and RPBE by 5%. They take the lowest calculated coverage, which can be below the measured one. In r²SCAN+rVV10, eight changes of a work function, ionisation energy or electron affinity were off by a mean 38% (0.51 eV, against a mark of 25%), and 11 of 12 measured signs were right. The largest error was 87% (2.6 eV), for O on diamond, where the search found a rebuilt layer that the real surface needn't have. No binding energy was checked on a semiconductor. Against nine measured enthalpies of reactions among main-group gases, the bare electronic energies were off by a mean 2% (0.16 eV) in r²SCAN+rVV10, 8% in RPBE, 5% in rev-vdW-DF2 and 2% in HSE06. Against four of tungsten's fluorides, which also lack spin–orbit coupling, r²SCAN+rVV10 overbound by a mean 7% (0.9 eV). Removal energies haven't been checked against measurements, and aren't etch rates. They can jump by several eV between coverages, with how well the hole heals. Of about 1,600 whose remaining atoms another calculation also reached, a fifth were over 10% lower with the rest in its lowest known form. RPBE's removal energies can be far below the others'. In one test each on Si, TiN and HfO₂, relaxing the slabs in RPBE at its own volume raised them by 1, 5 and 19% (up to 0.65 eV), which closed under a fifth of that difference. A second search, twice as hard and from another seed, ended over 0.05 eV a cell above or below the first in 3 of 78 plain overlayers, and in 33 of 76 rebuilt layers. Those 33 differed by a median 3% of the mean reaction energy (0.04 eV), and four by over 10%. On the same structures and one k-point, VASP differed from our DFT code by a mean 0.7% in both 173 reaction energies (0.01 eV) and 100 removal energies (0.03 eV). Lower structures can still have been missed. A rebuilt layer's shift of levels depends on the structure that its search ended in, which all the methods share. In 76 such layers a second search moved it by a mean 22% (0.24 eV) in r²SCAN+rVV10, and by up to 2 eV, with a change of sign. It moved 78 plain overlayers' shifts by a mean 4%, and seven of those by 0.05 to 0.5 eV.", "lowest_structure_in_r²SCAN+rVV10": "Back bonds broken in the cell: 10. Added atoms that lie beneath a neighbour: 0. Atoms other than H, N, O, S and halogens that lie over 1.2 Å from the starting places that they best match: 3 Si (up to 4.7 Å). New bonds among the surface's own atoms: 2 Si–Si.", "reaction_energies_eV (negative is downhill)": [{"reaction": "1/2 H₂(g) → H(surface)", "mean_from_the_starting_surface": {"r²SCAN+rVV10": -0.79, "RPBE": -0.63, "rev-vdW-DF2": -0.7, "HSE06": -0.82}, "methods_on_its_sign": "they agree", "mean_from_12_to_16_in_the_cell": {"r²SCAN+rVV10": -0.36, "RPBE": -0.27, "rev-vdW-DF2": -0.34, "HSE06": -0.34}}, {"reaction": "H(g) → H(surface)", "mean_from_the_starting_surface": {"r²SCAN+rVV10": -3.13, "RPBE": -2.92, "rev-vdW-DF2": -3.13, "HSE06": -3.08}, "methods_on_its_sign": "they agree"}], "taking_off_an_atom": {"about": "The energy to take one atom of the surface into the gas, alone or with ligands from within 5 Å. PET-MAD-S ranked up to 12 unlike atoms that have enough within that reach, mostly with only their own and the nearest others, and DFT relaxed what the easiest of those left behind. That had no further search, so each value is an upper bound on its reaction's energy in this cell. A lone atom was taken from a modified site. Bonds and moves are net changes, since a like atom can drop into the hole. Only these products were tried.", "from_this_surface": [{"leaves_as": "SiH₃(g)", "its_unpaired_electrons_in_r²SCAN+rVV10": 1, "energy_eV": {"r²SCAN+rVV10": 3.03, "RPBE": 2.61, "rev-vdW-DF2": 3.08, "HSE06": 2.92}, "methods_on_the_sign": "they agree", "bonds_cut": {"Si–Si": 1}, "its_ligands": "It had 3 of its 3 ligands already.", "atoms_tried": 12, "largest_move_of_the_rest_Å": 0.09}, {"leaves_as": "SiH₂(g)", "its_unpaired_electrons_in_r²SCAN+rVV10": 0, "energy_eV": {"r²SCAN+rVV10": 3.04, "RPBE": 2.43, "rev-vdW-DF2": 2.79, "HSE06": 2.74}, "methods_on_the_sign": "they agree", "bonds_cut": {"Si–Si": 1, "Si–H": 1}, "net_bonds_gained_by_the_rest": {"Si–H": 1}, "its_ligands": "It had 2 of its 2 ligands already.", "atoms_tried": 12, "largest_move_of_the_rest_Å": 1.94}, {"leaves_as": "SiH₄(g)", "its_unpaired_electrons_in_r²SCAN+rVV10": 0, "energy_eV": {"r²SCAN+rVV10": 2.53, "RPBE": 2.08, "rev-vdW-DF2": 2.56, "HSE06": 2.42}, "methods_on_the_sign": "they agree", "bonds_cut": {"Si–Si": 1, "Si–H": 1}, "its_ligands": "It had 3 of its 4 ligands, and took 1 from other atoms.", "atoms_tried": 12, "largest_move_of_the_rest_Å": 0.09}], "from_the_starting_surface": [{"leaves_as": "Si(g)", "its_unpaired_electrons_in_r²SCAN+rVV10": 2, "energy_eV": {"r²SCAN+rVV10": 5.23, "RPBE": 4.85, "rev-vdW-DF2": 5.2, "HSE06": 5.11}, "methods_on_the_sign": "they agree", "bonds_cut": {"Si–Si": 4}, "atoms_tried": 5, "largest_move_of_the_rest_Å": 0.53}]}, "the_modified_layer": {"about": "All in r²SCAN+rVV10, as means over each group. For the surface's own atoms, two numbers are the values before and after the modification. Bonds are judged by distance. A back bond joins two of the starting surface's atoms, other than H and terminal groups, and counts as broken once it's 25% longer or another atom has gone into it. ICOHP (more negative for a stronger covalent bond, and not a bond energy) and the bond order ICOBI come from our DFT code's own, still provisional projection, and compare only between bonds of the same elements. Bader's charges are left out where their basins are in doubt. Löwdin's depend on the projection, and show only trends.", "added_atoms": [{"atoms": "16 H, bonded to 1 Si", "height_over_those_Å": 1.12, "Bader_charge_e": -0.67, "Löwdin_charge_e": -0.05, "H–Si": {"length_Å": 1.493, "ICOHP_eV": -6.0, "ICOBI": 0.95}}], "lowest_and_highest_added_atom_over_the_starting_top_Å": [0.27, 1.82], "mean_distance_to_the_nearest_like_added_atom_Å": {"H": 2.87}, "the_surface's_atoms": [{"atoms": "9 Si, bonded to 1 H of the added atoms", "rise_Å": -0.04, "Bader_charge_e": [-0.02, 0.67], "change_of_Löwdin_charge_e": 0.14, "back_bonds_an_atom": {"before": 3.8, "kept": 3.0, "broken": 0.8}, "kept_back_bonds": {"to": "Si", "length_Å": [2.388, 2.348], "ICOHP_eV": [-5.13, -5.55], "ICOBI": [0.894, 0.937]}}, {"atoms": "2 Si, bonded to 2 H of the added atoms", "rise_Å": 1.08, "Bader_charge_e": [0.13, 1.38], "change_of_Löwdin_charge_e": 0.11, "back_bonds_an_atom": {"before": 4.0, "kept": 0.5, "broken": 3.5, "new": {"Si": 1.5}}, "kept_back_bonds": {"to": "Si", "length_Å": [2.471, 2.356], "ICOHP_eV": [-4.28, -5.46], "ICOBI": [0.852, 0.954]}}, {"atoms": "1 Si, bonded to 3 H of the added atoms", "rise_Å": 1.17, "Bader_charge_e": [0.13, 2.07], "change_of_Löwdin_charge_e": 0.25, "back_bonds_an_atom": {"before": 4.0, "kept": 1.0, "broken": 3.0}, "kept_back_bonds": {"to": "Si", "length_Å": [2.47, 2.34], "ICOHP_eV": [-4.29, -5.52], "ICOBI": [0.853, 0.967]}}], "broken_back_bonds_in_the_cell": 10}, "levels_eV": {"about": "The edges are the highest filled and lowest empty levels on the mesh, from the vacuum over the top face. The whole slab's are often states of its untreated back, so the upper half's take only levels with a third or more of their weight above about the starting slab's middle, and can jump by 1 eV or more as a level crosses that share. They are a thin slab's, which may be surface states, and aren't the bulk's ionisation energy or electron affinity.", "edges": {"r²SCAN+rVV10": {"before": {"whole_slab": [-5.07, -4.35], "upper_half": [-5.07, -4.35]}, "after": {"whole_slab": [-4.91, -3.63], "upper_half": [-4.91, -3.63]}}, "HSE06": {"before": {"whole_slab": [-5.21, -4.15], "upper_half": [-5.21, -4.15]}, "after": {"whole_slab": [-5.15, -3.46], "upper_half": [-5.15, -3.46]}}}, "rise_of_the_vacuum_level_over_the_held_atoms'_potential": {"r²SCAN+rVV10": -0.26, "RPBE": -0.19, "rev-vdW-DF2": -0.19, "HSE06": -0.18}}, "other_structures": {"others_that_r²SCAN+rVV10_relaxed_to_within_0.01_to_0.2_eV_a_cell": 4, "some_with_other_sites_or_bonds (which needn't be the next lowest)": [{"r²SCAN+rVV10_energy_above_this_one_eV_a_cell": 0.01, "added_atoms": "16 H bonded to 1 Si. Broken bonds of the surface's own: 9. New ones: 1."}]}, "structure": {"about": "Relaxed in r²SCAN+rVV10, in Cartesian Å, and without its 60 deepest atoms.", "cell": [[13.315, 0.0, 0.0], [-6.657, 11.531, 0.0], [0.0, 0.0, 29.0]], "added": ["H -1.85 6.69 13.55", "H 9.64 2.96 13.54", "H 8.46 5.06 13.50", "H -0.71 4.56 13.48", "H 4.17 1.98 13.44", "H 6.25 0.74 13.42", "H 6.29 3.15 13.38", "H 2.24 11.51 12.05", "H 2.23 7.71 12.05", "H 2.22 3.83 12.04", "H 5.56 5.76 12.04", "H -1.11 9.59 12.03", "H -4.45 11.53 12.03", "H 5.55 9.61 12.03", "H -4.44 7.69 12.03", "H 12.17 1.98 12.00"], "others": ["Si 5.56 1.95 12.90", "Si 9.49 4.25 12.81", "Si -1.74 5.40 12.80", "Si 5.55 1.92 10.56", "Si 8.88 0.00 10.55", "Si 2.22 3.84 10.55", "Si 2.22 7.69 10.55", "Si 8.93 3.87 10.55", "Si -1.16 5.73 10.54", "Si -1.11 9.60 10.54", "Si 5.56 5.76 10.54", "Si 2.22 0.00 10.54", "Si 5.55 9.61 10.53", "Si -4.44 7.70 10.53", "Si 12.20 1.94 10.50", "Si 1.09 5.76 9.82", "Si 7.78 1.94 9.82", "Si 1.11 9.61 9.78", "Si -2.21 11.53 9.78", "Si 4.44 7.68 9.78", "Si 4.44 3.84 9.78", "Si 1.11 1.93 9.77", "Si 11.09 0.00 9.77", "Si -5.55 9.62 9.77", "Si 7.78 5.77 9.77", "Si -2.22 7.68 9.77", "Si 11.10 3.84 9.66"]}, "run_times": ["r²SCAN+rVV10 relaxation of the starting surface in our DFT code, with other functionals' single points (87 atoms): 509 s on 16 vCPUs (AMD EPYC).", "r²SCAN+rVV10 relaxations of a gas in our DFT code, with other functionals' single points, 6 runs (1 to 5 atoms): 29 to 470 s each on 8 vCPUs (AMD EPYC).", "r²SCAN+rVV10 relaxations with the treatment undone, in our DFT code (87 atoms): 296 s on 16 vCPUs (AMD EPYC 9755).", "r²SCAN+rVV10 relaxations of the surfaces that products leave behind, in our DFT code, with other functionals' single points, 2 runs (86 to 98 atoms): 1,273 to 9,495 s each on 16 vCPUs (AMD EPYC, Intel Xeon 6975P-C).", "HSE06 single points in our DFT code, from r²SCAN+rVV10's states, 2 runs (87 to 103 atoms): 68 to 108 s each on one H100.", "basin hopping on the learned potentials PET-MAD-XS and PET-MAD-S (1.6), 2 runs (103 atoms): 2,337 to 3,353 s each on 16 vCPUs (AMD EPYC).", "random changes to structures, with no calculation, 2 runs: 8 s each on 4 vCPUs (AMD EPYC).", "relaxations with a learned potential, and not DFT, 3 runs (103 atoms): 1 to 24 s each on one shared H100.", "r²SCAN+rVV10 relaxations of a coverage's candidates in our DFT code, with other functionals' single points, 2 runs (103 atoms): 756 to 1,665 s each on 16 vCPUs (AMD EPYC, Intel Xeon 6975P-C).", "a look for atoms to remove, on the learned potential PET-MAD-S (1.6): 61 s on 16 vCPUs (Intel Xeon)."]}